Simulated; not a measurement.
{"formula": "HfMn2", "space_group": "Cmcm", "property": "relaxed structure and ground state", "method": {"name": "r²SCAN0", "program": "dft", "in_general": "The crystal is relaxed with density functional theory in a plane-wave PAW code, using r²SCAN0, a hybrid of r²SCAN with a quarter of exact exchange, with spin. DFT starts from a learned potential's guess (PET-MAD or PET-OMat) where that lies near the starting structure, and from the starting structure too where the guess goes far. A few collinear magnetic orders are tried wherever a moment survives, and the relaxation keeps the starting symmetry unless such an order lowers it. All this is at 0 K, for perfectly ordered crystals, without zero-point energy, spin–orbit coupling, a Hubbard U or long-range dispersion forces. Here r²SCAN relaxes each crystal first and searches its magnetic orders. r²SCAN0 then relaxes it again on a coarser k-mesh, and its energy is corrected to the usual mesh by the change that r²SCAN shows between the two. In HSE06, where we tested it, that leaves an error of about 2 meV per atom in an insulator, and up to 20 in a metal. Where both functionals give a crystal no moments and a gap of over 0.15 eV, and r²SCAN shows that the coarser mesh displaces its structure, that is corrected in the same way.", "caveats": ["In a magnetic alloy or element, r²SCAN0 has several states of the d orbitals, and one of lower symmetry may lie below this one. In our tests in HSE06 one did in four of eight such metals, by 0.04 to 0.21 eV per atom. Opposed spins can themselves lower the symmetry and reach such a state, so the difference between the two orders may be off by as much."]}, "notes": ["In a magnetic alloy or element, r²SCAN0 has several states of the d orbitals, and one of lower symmetry may lie below this one. In our tests in HSE06 one did in four of eight such metals, by 0.04 to 0.21 eV per atom. Opposed spins can themselves lower the symmetry and reach such a state, so the difference between the two orders may be off by as much.", "r²SCAN0 began from r²SCAN's result, and ran on a coarser k-mesh. Its energy is corrected to the usual mesh by the change that r²SCAN shows between the two, which in a metal leaves it uncertain by 5 to 20 meV per atom."], "structure": {"cell": {"a": 5.533, "b": 9.306, "c": 8.706}, "sites": [["Hf", "8f", 0, 0.3447, 0.0638], ["Mn", "4a", 0, 0, 0], ["Mn", "4c", 0, 0.8221, 0.25], ["Mn", "8g", 0.2389, 0.5781, 0.25]], "relaxed_in": "r²SCAN0", "starting_structure": "a measured one from the Crystallography Open Database", "before_relaxation": {"space_group": "P6_3/mmc", "cell": {"a": 4.995, "c": 8.213}, "sites": [["Hf", "4f", "1/3", "2/3", 0.063], ["Mn", "2a", 0, 0, 0], ["Mn", "6h", 0.833, 0.666, 0.25]]}}, "values": {"volume_Å3_per_atom": 18.68, "density_g_per_cm3": 8.55, "formation_energy_eV_per_atom": -0.012, "band_gap_eV": 0.0, "magnetic_order": "antiferromagnetic", "net_spin_moment_μB_per_formula_unit": 0.0, "largest_atomic_spin_moment_μB": 4.33}, "measured": ["Measured at an unlisted temperature, in space group P6_3/mmc: a = 4.995 Å and c = 8.213 Å (Wernick and Haszko, Journal of Physics and Chemistry of Solids 18, 207, 1961; COD 1523075). The relaxed volume is 26.3% larger. The relaxed crystal is less symmetric than the measured one: its cell's shape differs by strains of up to 2.5%, and its atoms are displaced by up to 0.10 Å."], "notes_on_the_results": {"notes": ["Relaxed HfMn₂: space group Cmcm, 12 atoms in the primitive cell, 18.68 Å³ per atom, 8.55 g/cm³", "The crystal began in space group P6_3/mmc with 12 atoms in the primitive cell, and lost some of that symmetry.", "Neighbours: Hf has 12 Mn at 3.02 to 3.30 Å and 4 Hf (1 at 3.10, 1 at 3.24 and 2 at 3.46 Å). Mn1 has 6 Mn (4 at 2.71 and 2 at 2.73 Å) and 6 Hf (4 at 3.17 and 2 at 3.25 Å) [icosahedron]. Mn2 has 6 Mn (2 at 2.63, 2 at 2.73 and 2 at 2.79 Å) and 6 Hf (2 at 3.14 and 4 at 3.21 Å) [icosahedron]. Mn3 has 6 Mn at 2.63 to 2.89 Å and 6 Hf (2 at 3.02, 2 at 3.12 and 2 at 3.30 Å) [icosahedron].", "Formation energy: −0.012 eV per atom, from hcp Hf (space group P6_3/mmc) and antiferromagnetic δ-Mn (space group Im-3m, not its usual form).", "Magnetism: antiferromagnetic, with no net moment. Spins are opposed in all of the Mn2–Mn3 pairs at 2.63 Å and in none of the Mn3–Mn3 pairs at 2.64 Å. The moments within atomic spheres, whose radii are about 0.4 of each atom's shortest bond and so grow with it, are Hf ±0.55, Mn1 ±4.33, Mn2 ±4.25, Mn3 ±4.18 μB. r²SCAN searched the magnetic orders from 38 collinear starts, and its best whose large Mn spins aren't parallel was then relaxed in r²SCAN0 too. In r²SCAN0 that lies 108 meV per Mn below the state whose large Mn spins are parallel, give or take 30 on these k-meshes. In r²SCAN itself, the best order whose large Mn spins aren't parallel lies 199 meV per Mn below the state whose large Mn spins are parallel.", "r²SCAN had relaxed the crystal to 15.83 Å³ per atom.", "Band gap (r²SCAN0): none, so it is a metal."]}, "run_times": {"this_calculation": ["r²SCAN single point, 7 runs (12 atoms, spin-polarised): from 23 s (75 k-points) to 4.1 min (245 k-points, light settings) on 4 vCPUs, summing to 7.4 min.", "r²SCAN single point (12 atoms, 245 k-points, spin-polarised, light settings): 3.8 min on 16 vCPUs (AMD EPYC).", "r²SCAN single point (24 atoms, 160 k-points, spin-polarised, light settings): 6.0 min on 32 vCPUs (AMD EPYC).", "r²SCAN relaxation, 9 runs (spin-polarised): from 12 s (12 atoms, 320 k-points, 6 steps) to 3.0 min (12 atoms, 320 k-points, 8 steps) on 16 vCPUs, summing to 8.8 min.", "r²SCAN single point, 20 runs (12 atoms): from 7 s (245 k-points, light settings) to 5.0 min (245 k-points, spin-polarised, light settings) on 4 vCPUs, summing to 14 min.", "r²SCAN single point, 21 runs (spin-polarised): from 10 s (12 atoms, 600 k-points) to 58 s (24 atoms, 160 k-points, light settings) on 16 vCPUs, summing to 9.8 min.", "r²SCAN0 single point, 4 runs (spin-polarised): from 4.8 min (12 atoms, 108 k-points) to 24 min (24 atoms, 54 k-points) on 32 vCPUs, summing to 62 min.", "r²SCAN0 relaxation, 3 runs (spin-polarised): from 7.6 min (12 atoms, 75 k-points, 4 steps) to 3.9 h (24 atoms, 54 k-points, 9 steps) on 32 vCPUs, summing to 4.2 h.", "Together these used 178 vCPU-hours."]}}